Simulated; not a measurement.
{"formula": "RbHgIrF6", "space_group": "P312", "property": "Mössbauer parameters", "of": {"nucleus": "193Ir"}, "method": {"name": "r²SCAN", "program": "dft", "known_error": "These runs use's own PAW data, which differ from the ground state's."}, "notes": ["Spin–orbit coupling is left out, which can move the gradients at and beside Hg and Ir. In our tests it moved some heavy elements' by next to nothing, and Bi's in Bi₂Se₃ by over half.", "The remaining notes are on the crystal's structure and ground state.", "In our tests on compounds of Rh, Ir, Pd, Pt or Au with oxygen or a halogen, the gap in r²SCAN was typically 30 to 50% narrower than HSE06's, which may itself be too wide.", "With spin–orbit coupling a gap in r²SCAN is usually too narrow, so it needn't be nearer the real one than the gap without."], "values": {"sites": {"Ir": {"isomer_shift_mm_per_s": -2.75, "quadrupole_splitting_mm_per_s": -0.79, "Vzz_1e21_V_per_m2": -5.11, "asymmetry": 0, "Vzz_axis": "along c"}}}, "structure": {"cell": {"a": 5.971, "c": 5.59}, "sites": [["Rb", "1a", 0, 0, 0], ["Hg", "1d", "1/3", "2/3", 0.5], ["Ir", "1f", "2/3", "1/3", 0.5], ["F", "6l", 0.386, 0.0447, 0.6865]], "relaxed_in": "r²SCAN", "starting_structure": "a calculated one from the Alexandria database"}, "ground_state": {"method": "r²SCAN", "program": "dft", "energy_above_hull_meV_per_atom": 52, "magnetic_order": "none"}, "notes_on_the_results": {"notes": ["The parameters are for atoms at rest. Velocities are for the γ ray of 73 keV. The splitting has the sign of eQVzz, for the ground level's tabulated quadrupole moment Q of +751 mb (Stone, IAEA, INDC(NDS)-0833, 2021).", "By Löwdin's projections in the DFT code, Ir's d orbitals hold 7.06 electrons, and dxy + dx²−y² − (dxz + dyz)/2 − dz² is −0.22, with z along the axis of Vzz. These counts move charge from anions to cations, so they compare only between sites with like neighbours, and to about 0.03 electron. A positive imbalance makes Vzz more positive, but uneven p orbitals, which aren't counted, often outweigh it.", "The isomer shift is against Ir metal, from the density at the nucleus by a straight line that is fitted to the measured shifts of 7 sites. So few sites make the known error itself unsure, and five of them are complex ions, which we calculated in salts of our own choice."]}, "run_times": {"this_property": ["r²SCAN single point with electric field gradients (9 atoms, 7×7×7 k-mesh): 35 s on 4 vCPUs (Intel Xeon).", "r²SCAN single point (9 atoms, 7×7×7 k-mesh): 31 s on 4 vCPUs (Intel Xeon).", "Together these used 4.4 vCPU-minutes."]}}